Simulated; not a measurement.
{"formula": "C15H12N2O2", "space_group": "P-1", "property": "orbital make-up of the electronic states", "method": {"name": "r²SCAN+rVV10, with Löwdin's projections of the states", "program": "our DFT code", "known_error": "In our tests on 61 crystals, our DFT code and VASP agreed within 0.05 eV on a centre and 1 point on a share nine times in ten, but another choice of orbitals often changes a share by 10 to 60% of itself, and typically moves a centre by 0.1 eV, or by 0.3 for an early metal's d and 0.7 for a metal's p."}, "notes": ["Our DFT code projects the states on free atoms' orbitals, made orthogonal by Löwdin's method, and our own script averages over energy, so counts and shares are approximate.", "A shell's centre is the mean energy of the middle 80% of its filled states, over all its element's atoms, and its marks are the means around their 10% and 90% points. Its count includes its share of the bonds, so a formally empty shell has one too.", "Energies are from the valence-band top, and states are counted down to −12 eV. A shell may have gaps between its marks, so its centre is a mean and needn't be a level. Weight in a distant band can pull a mark far out, and the centre too.", "The shares of the highest filled and the lowest empty state are means over any states that are degenerate with them. Those within 0.3 eV can differ, since a flatter band nearby can outweigh that state.", "The rest of the states lies in shells that aren't named, such as most elements' outer s, or in no orbital, as between the atoms.", "The remaining notes are on the crystal's structure and ground state.", "In a crystal of molecules, the gap in r²SCAN+rVV10 was typically 35 to 45% narrower than by G₀W₀ in our tests."], "caution": "Some of these results are doubtful; see the notes after them.", "structure": {"cell": {"a": 5.261, "b": 10.009, "c": 11.976, "alpha": 69.18, "beta": 86.94, "gamma": 83.46}, "sites": [["C", "2i", 0.0025, 0.1457, 0.0272], ["C", "2i", 0.0454, 0.0795, 0.1489], ["C", "2i", 0.0375, 0.4283, 0.2179], ["C", "2i", 0.0672, 0.6984, 0.4172], ["C", "2i", 0.0909, 0.5925, 0.3555], ["C", "2i", 0.1082, 0.9669, 0.6386], ["C", "2i", 0.1203, 0.3789, 0.7178], ["C", "2i", 0.1519, 0.4601, 0.7873], ["C", "2i", 0.144, 0.9004, 0.771], ["C", "2i", 0.2284, 0.7716, 0.0108], ["C", "2i", 0.2495, 0.3999, 0.291], ["C", "2i", 0.2579, 0.0978, 0.5823], ["C", "2i", 0.2818, 0.2534, 0.7058], ["C", "2i", 0.2789, 0.4821, 0.3616], ["C", "2i", 0.4058, 0.7587, 0.9241], ["H", "2i", 0.0199, 0.3625, 0.1643], ["H", "2i", 0.0944, 0.0004, 0.3811], ["H", "2i", 0.148, 0.1325, 0.9632], ["H", "2i", 0.1748, 0.8872, 0.5975], ["H", "2i", 0.2234, 0.0143, 0.1817], ["H", "2i", 0.2454, 0.1368, 0.4851], ["H", "2i", 0.2719, 0.7203, 0.1047], ["H", "2i", 0.3174, 0.438, 0.8436], ["H", "2i", 0.3942, 0.3134, 0.291], ["H", "2i", 0.4442, 0.4584, 0.4184], ["H", "2i", 0.4588, 0.0709, 0.6072], ["H", "2i", 0.411, 0.305, 0.0503], ["O", "2i", 0.2102, 0.7121, 0.4879], ["O", "2i", 0.4778, 0.1919, 0.7571], ["N", "2i", 0.1616, 0.2152, 0.6219], ["N", "2i", 0.3672, 0.8212, 0.807]], "relaxed_in": "r²SCAN+rVV10", "starting_structure": "a measured one from the Crystallography Open Database"}, "values": {"filled_shells": {"C 2p": {"electrons_per_atom": 2.8, "centre_eV": -4.51, "lower_mark_eV": -9.2, "upper_mark_eV": -0.7}, "H 1s": {"electrons_per_atom": 0.7, "centre_eV": -5.12, "lower_mark_eV": -9.6, "upper_mark_eV": -2.5}, "O 2p": {"electrons_per_atom": 4.6, "centre_eV": -3.08, "lower_mark_eV": -6.3, "upper_mark_eV": -0.5}, "N 2p": {"electrons_per_atom": 3.6, "centre_eV": -4.01, "lower_mark_eV": -10.3, "upper_mark_eV": -0.1}}, "shares_within_0.3_eV_of_the_valence_band_top_percent": {"C 2p": 50, "N 2p": 33, "O 2p": 5, "H 1s": 4, "the rest": 7}, "shares_within_0.3_eV_of_the_conduction_band_bottom_percent": {"C 2p": 71, "O 2p": 26, "the rest": 3}, "shares_of_the_highest_filled_state_percent": {"N 2p": 52, "C 2p": 27, "H 1s": 6, "O 2p": 4, "the rest": 12}, "shares_of_the_lowest_empty_state_percent": {"C 2p": 72, "O 2p": 25, "the rest": 3}}, "ground_state": {"method": "r²SCAN+rVV10", "program": "our DFT code", "energy_above_hull_meV_per_atom": 192, "magnetic_order": "none"}, "notes_on_the_results": {"notes": ["What a shell has below the lowest energy that is counted, as in the 2s bands of N, O and F, is left out, so its count can be short. That limit may run through a band here, so the marks and centres of N 2p may depend on it."]}, "run_times": {"this_property": ["Our DFT code, r²SCAN+rVV10 single point with density of states (62 atoms, 45 k-points, 330-point k-mesh for the density of states): 3.0 min on 16 vCPUs (Intel Xeon)."]}}